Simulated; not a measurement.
{"formula": "CsBiBrF3", "space_group": "C2/m", "property": "Bader charges", "method": {"name": "r²SCAN, with Bader's analysis of the density", "program": "our DFT code", "known_error": "In our tests on over 100 crystals, our DFT code's and VASP's mean charges of an element differed by 0.01 e in the median, and by about 0.3 e at most, in perchlorates, where our DFT code's match a calculation with all the electrons."}, "notes": ["A Bader charge is not an oxidation state: in a salt it's usually smaller, and in an alloy it also counts how the atoms share the space.", "Our own script averages the atoms' charges, and gives any maximum of the density on a bond between two like atoms of a non-metal or metalloid to those atoms.", "The values leave out spin–orbit coupling.", "The remaining notes are on the crystal's structure and ground state.", "Without spin–orbit coupling, the gap in r²SCAN of a compound of Pb, Bi or Po can be far wider than the real one, as it is in PbTe and Bi₂Te₃.", "With spin–orbit coupling a gap in r²SCAN is usually too narrow, so it needn't be nearer the real one than the gap without."], "values": {"mean_charges_e": {"Cs": 0.92, "Bi": 2.08, "Br": -0.69, "F": -0.77}, "mean_basin_volumes_Å3": {"Cs": 36.0, "Bi": 20.4, "Br": 42.0, "F": 15.8}}, "structure": {"cell": {"a": 19.246, "b": 4.337, "c": 7.137, "beta": 99.66}, "sites": [["Cs", "4i", 0.0529, 0, 0.2589], ["Bi", "4i", 0.347, 0, 0.1874], ["Br", "4i", 0.2839, 0, 0.7681], ["F", "4i", 0.1183, 0, 0.8099], ["F", "4i", 0.4179, 0, 0.4486], ["F", "4i", 0.4374, 0, 0.0619]], "relaxed_in": "r²SCAN", "starting_structure": "a calculated one from the Alexandria database"}, "ground_state": {"method": "r²SCAN", "program": "our DFT code", "energy_above_hull_meV_per_atom": 30, "magnetic_order": "none"}, "notes_on_the_results": {"notes": ["The remaining notes are on the crystal's structure and ground state.", "The crystal's relaxation began in space group P-1 with 12 atoms in the primitive cell, and ended within 0.03 Å of the higher symmetry of space group C2/m."]}, "run_times": {"this_property": ["Our DFT code, r²SCAN single point with Bader charges (12 atoms, 144 k-points): 10 s on 16 vCPUs (Intel Xeon)."]}}